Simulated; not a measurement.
{"formula": "Bi3NF6", "space_group": "Pbcm", "property": "phonon spectrum", "method": {"name": "harmonic phonons by finite displacements in r²SCAN", "program": "The DFT code for the forces and phonopy 4.13 for the interpolation, with our own scripts for the force constants and sums", "known_error": "In our tests of r²SCAN on insulators without moments, the highest optical frequency at Γ, without any longitudinal shift, was typically 1.3% from the measured one (91 crystals) and the entropy at 298 K 1.2% (62), with nine in ten within about 6 and 4%, but one soft polar mode was 30% too low."}, "notes": ["The force constants are from frozen waves at 8 distinct wavevectors, on a superlattice that is at least 11 Å across.", "The LO–TO splitting is from Born charges and ε∞ found by perturbation theory with r²SCAN.", "The sums over the modes are given whether or not the crystal survives to each temperature, and leave out anharmonicity and thermal expansion.", "An instability between the calculated wavevectors could be missed, as could a weak one to a uniform strain.", "The Debye temperature is that of a Debye spectrum with the same mean frequency, and can lie far from the usual one, which rests on the sound waves.", "The dispersion's lines are in the reciprocal axes of the conventional cell, and run from Γ up to the wave that doubles the primitive cell. A point with * is interpolated, which is least sure for the lowest branches, and can make a real mode imaginary. At ζ = 0 the longitudinal modes have their shift for that direction. Only the lowest and the highest modes are listed, and … stands for the rest.", "Wavevectors q are in the reciprocal axes of the conventional cell.", "The vibrations are calculated without spin–orbit coupling, which can shift them with such heavy atoms.", "The remaining notes are on the crystal's structure and ground state.", "Without spin–orbit coupling, the gap in r²SCAN of a compound of Pb, Bi or Po can be far wider than the real one, as it is in PbTe and Bi₂Te₃.", "With spin–orbit coupling a gap in r²SCAN is usually too narrow, so it needn't be nearer the real one than the gap without."], "caution": "Some of these results are doubtful; see the notes after them.", "structure": {"cell": {"a": 5.791, "b": 5.712, "c": 18.61}, "sites": [["Bi", "4d", 0.2187, 0.0293, 0.25], ["Bi", "8e", 0.2968, 0.0098, 0.5685], ["N", "4c", 0.5133, 0.25, 0], ["F", "4c", 0.0087, 0.25, 0], ["F", "4d", 0.3908, 0.3795, 0.25], ["F", "8e", 0.028, 0.736, 0.1784], ["F", "8e", 0.3742, 0.047, 0.1281]], "relaxed_in": "r²SCAN", "starting_structure": "a calculated one from the Materials Project"}, "values": {"has_imaginary_modes": null, "highest_frequency_cm-1": 651, "optical_frequencies_at_gamma_cm-1": [25, 34, 36, 36, 40, 50, 51, 55, 55, 57, 57, 59, 65, 65, 72, 74, 80, 80, 85, 86, 86, 88, 88, 93, 96, 99, 100, 106, 108, 110, 110, 115, 116, 116, 117, 120, 127, 129, 131, 135, 136, 137, 140, 146, 149, 149, 152, 153, 155, 158, 159, 162, 163, 163, 167, 167, 168, 169, 172, 172, 175, 180, 181, 184, 190, 191, 194, 194, 197, 210, 213, 216, 217, 219, 224, 230, 230, 235, 235, 235, 235, 236, 246, 251, 278, 282, 285, 295, 297, 298, 326, 326, 327, 338, 339, 348, 350, 352, 355, 355, 419, 419, 424, 454, 454, 458, 459, 460, 460, 493, 494, 536, 536, 590, 602, 647, 647], "frequencies_at_zone_boundary_cm-1": {"q = (1/2, 0, 0)": [13, 34, 34, 34, 36, 43, 45, 49, 53, 57, 60, 62, 63, 64, 65, 71, 73, 73, 74, 78, 80, 82, 83, 91, 92, 93, 94, 97, 98, 99, 99, 101, 107, 110, 111, 112, 115, 120, 124, 125, 126, 128, 128, 129, 130, 131, 135, 137, 142, 150, 156, 157, 160, 163, 168, 168, 169, 170, 171, 175, 178, 181, 182, 186, 198, 206, 208, 208, 210, 211, 213, 220, 222, 222, 225, 226, 226, 229, 230, 230, 240, 244, 249, 252, 261, 263, 264, 271, 272, 275, 288, 290, 297, 297, 311, 333, 338, 348, 358, 370, 371, 371, 378, 384, 444, 446, 447, 451, 455, 455, 455, 460, 492, 492, 554, 561, 579, 580, 649, 651], "q = (0, 0, 1/2)": [16, 16, 19, 19, 30, 30, 39, 39, 48, 48, 59, 59, 60, 60, 65, 65, 66, 66, 72, 72, 84, 84, 86, 86, 87, 87, 98, 98, 104, 104, 107, 107, 110, 110, 111, 111, 116, 116, 125, 125, 130, 130, 136, 136, 138, 138, 150, 150, 151, 151, 154, 154, 158, 158, 159, 159, 166, 166, 170, 170, 172, 172, 178, 178, 179, 179, 191, 191, 191, 191, 196, 196, 210, 210, 219, 219, 226, 226, 233, 233, 235, 235, 238, 238, 241, 241, 280, 280, 285, 285, 298, 298, 326, 326, 328, 328, 339, 339, 351, 351, 355, 355, 419, 419, 424, 424, 454, 454, 459, 459, 460, 460, 493, 493, 536, 536, 602, 602, 647, 647], "q = (1/2, 0, 1/2)": [25, 25, 35, 35, 39, 39, 46, 46, 55, 55, 63, 63, 64, 64, 66, 66, 73, 73, 78, 78, 81, 81, 84, 84, 93, 93, 97, 97, 100, 100, 101, 101, 110, 110, 112, 112, 113, 113, 120, 120, 127, 127, 129, 129, 133, 133, 137, 137, 146, 146, 156, 156, 161, 161, 169, 169, 169, 169, 175, 175, 178, 178, 183, 183, 204, 204, 207, 207, 212, 212, 213, 213, 221, 221, 226, 226, 230, 230, 230, 230, 247, 247, 247, 247, 262, 262, 266, 266, 273, 273, 289, 289, 297, 297, 324, 324, 340, 340, 362, 362, 376, 376, 379, 379, 445, 445, 448, 448, 455, 455, 458, 458, 492, 492, 557, 557, 580, 580, 650, 650], "q = (0, 1/2, 0)": [38, 38, 38, 38, 53, 53, 53, 53, 57, 57, 59, 59, 60, 60, 64, 64, 80, 80, 81, 81, 88, 88, 88, 88, 96, 96, 100, 100, 101, 101, 110, 110, 111, 111, 117, 117, 129, 129, 132, 132, 138, 138, 140, 140, 147, 147, 148, 148, 150, 150, 153, 153, 158, 158, 168, 168, 168, 168, 180, 180, 184, 184, 187, 187, 194, 194, 196, 196, 198, 198, 202, 202, 203, 203, 205, 205, 213, 213, 219, 219, 238, 238, 247, 247, 255, 255, 256, 256, 290, 290, 293, 293, 293, 293, 298, 298, 345, 345, 359, 359, 359, 359, 365, 365, 444, 444, 447, 447, 500, 500, 503, 503, 536, 536, 538, 538, 615, 615, 617, 617], "q = (1/2, 1/2, 0)": [38, 38, 40, 40, 48, 48, 52, 52, 57, 57, 61, 61, 67, 67, 67, 67, 70, 70, 70, 70, 74, 74, 80, 80, 92, 92, 94, 94, 97, 97, 99, 99, 107, 107, 109, 109, 124, 124, 124, 124, 131, 131, 140, 140, 142, 142, 145, 145, 149, 149, 149, 149, 157, 157, 158, 158, 169, 169, 174, 174, 177, 177, 191, 191, 193, 193, 202, 202, 213, 213, 215, 215, 221, 221, 222, 222, 229, 229, 235, 235, 236, 236, 243, 243, 249, 249, 250, 250, 288, 288, 288, 288, 301, 301, 304, 304, 353, 353, 356, 356, 364, 364, 365, 365, 444, 444, 448, 448, 497, 497, 498, 498, 537, 537, 539, 539, 607, 607, 608, 608], "q = (0, 1/2, 1/2)": [38, 38, 38, 38, 53, 53, 53, 53, 58, 58, 58, 58, 62, 62, 62, 62, 81, 81, 81, 81, 88, 88, 88, 88, 97, 97, 97, 97, 109, 109, 109, 109, 112, 112, 112, 112, 130, 130, 130, 130, 140, 140, 140, 140, 148, 148, 148, 148, 151, 151, 151, 151, 162, 162, 162, 162, 174, 174, 174, 174, 186, 186, 186, 186, 196, 196, 196, 196, 200, 200, 200, 200, 204, 204, 204, 204, 215, 215, 215, 215, 243, 243, 243, 243, 256, 256, 256, 256, 290, 290, 290, 290, 296, 296, 296, 296, 350, 350, 350, 350, 364, 364, 364, 364, 446, 446, 446, 446, 501, 501, 501, 501, 537, 537, 537, 537, 616, 616, 616, 616], "q = (1/2, 1/2, 1/2)": [39, 39, 39, 39, 49, 49, 49, 49, 62, 62, 62, 62, 64, 64, 64, 64, 71, 71, 71, 71, 76, 76, 76, 76, 94, 94, 94, 94, 99, 99, 99, 99, 106, 106, 106, 106, 125, 125, 125, 125, 135, 135, 135, 135, 144, 144, 144, 144, 149, 149, 149, 149, 158, 158, 158, 158, 171, 171, 171, 171, 182, 182, 182, 182, 199, 199, 199, 199, 216, 216, 216, 216, 219, 219, 219, 219, 233, 233, 233, 233, 240, 240, 240, 240, 250, 250, 250, 250, 288, 288, 288, 288, 302, 302, 302, 302, 355, 355, 355, 355, 364, 364, 364, 364, 446, 446, 446, 446, 498, 498, 498, 498, 538, 538, 538, 538, 608, 608, 608, 608]}, "dispersion_cm-1": {"(ζ, 0, 0)": {"ζ = 0": [0, 0, 0, 25, 34, 36, 36, 40, 50, 51, 55, 55, 57, 58, 59, 65, 65, 72, "…", 560, 590, 602, 647, 647], "ζ = 1/4*": [22, 25, 30, 32, 39, 44, 45, 49, 49, 51, 51, 55, 56, 61, 63, "…", 561, 585, 589, 648, 649], "ζ = 1/2": [13, 34, 34, 34, 36, 43, 45, 49, 53, 57, 61, 62, 63, 64, 65, 71, 73, "…", 561, 579, 580, 649, 651]}, "(0, ζ, 0)": {"ζ = 0": [0, 0, 0, 25, 34, 36, 36, 43, 50, 51, 55, 55, 57, 57, 59, 65, 65, 72, "…", 550, 590, 608, 647, 647], "ζ = 1/4*": [21, 25, 37, 38, 44, 45, 48, 49, 52, 54, 58, 60, 61, 64, 64, "…", 553, 589, 599, 638, 639], "ζ = 1/2": [38, 38, 38, 38, 53, 53, 53, 53, 57, 57, 59, 59, 60, 60, 64, 64, 80, 80, 81, 81, 87, 87, 88, 88, 96, 96, 100, 100, 101, 101, "…", 503, 503, 536, 536, 538, 538, 615, 615, 617, 617]}, "(0, 0, ζ)": {"ζ = 0": [0, 0, 0, 25, 34, 36, 36, 40, 50, 55, 55, 56, 57, 57, 59, 65, 65, 74, "…", 536, 536, 602, 602, 647, 647], "ζ = 1/4*": [9, 9, 15, 23, 27, 37, 40, 42, 42, 52, 57, 58, 59, 60, 60, "…", 536, 536, 602, 602, 647, 647], "ζ = 1/2": [16, 16, 19, 19, 30, 30, 39, 39, 48, 48, 59, 59, 60, 60, 65, 65, 66, 66, 72, 72, 84, 84, 86, 86, 87, 87, 98, 98, 104, 104, "…", 460, 460, 493, 493, 536, 536, 602, 602, 647, 647]}}, "density_of_states": {"bin_width_cm-1": 40, "percent_of_modes": [3, 14, 14, 13, 12, 12, 5, 7, 4, 3, 1, 4, 3, 3, 1, 1, 1]}, "mean_frequency_cm-1": 215, "mean_frequency_by_element_cm-1": {"Bi": 106, "N": 519, "F": 220}, "debye_temperature_of_the_mean_frequency_K": 413, "widest_gap_cm-1": 18, "branch_groups": [{"branches": 116, "range_cm-1": [0, 561], "kinetic_energy_percent": {"F": 62, "Bi": 31}}, {"branches": 4, "range_cm-1": [579, 651], "kinetic_energy_percent": {"N": 94}}], "zero_point_energy_meV_per_atom": 40.1, "vibrational_free_energy_meV_per_atom": {"50 K": 39, "100 K": 35, "200 K": 17, "298 K": -11, "600 K": -138, "1000 K": -364}, "vibrational_entropy_J_per_K_mol_atoms": {"50 K": 4.2, "100 K": 11.3, "200 K": 23.1, "298 K": 31.6, "600 K": 47.9, "1000 K": 60.4}, "isochoric_heat_capacity_J_per_K_mol_atoms": {"50 K": 7.0, "100 K": 13.8, "200 K": 19.9, "298 K": 22.2, "600 K": 24.2, "1000 K": 24.7}, "isochoric_specific_heat_at_298_K_J_per_g_K": 0.294, "mean_on_site_force_constant_N_per_m": {"Bi": 200, "N": 232, "F": 66}, "rms_displacement_along_one_axis_at_298_K_Å": null, "rms_displacement_along_one_axis_at_0_K_Å": null, "rms_displacement_by_axis_at_298_K_Å": null}, "ground_state": {"method": "r²SCAN", "program": "dft", "energy_above_hull_meV_per_atom": 66, "magnetic_order": "none"}, "notes_on_the_results": {"notes": ["The optical frequencies at Γ are without the shift of the longitudinal modes, which takes none above the highest.", "The zone's boundary is listed only where a wave doubles the cell. The softest mode there has 53% of its kinetic energy on F and 46% on Bi. F moves furthest.", "A mode at Γ or on the zone's boundary is too soft, beside the calculation's noise, to be sure of its frequency or that it's real, so the displacements are unsettled and may be far off, and the sums at 50 to 200 K are less sure than the rest.", "The remaining notes are on the crystal's structure and ground state.", "The ground state's band edges weren't searched for again with spin–orbit coupling, so its gap with that may be too wide."]}, "run_times": {"this_property": ["r²SCAN single point, 144 runs: from 30 s (40 atoms, 64 k-points) to 5.4 min (80 atoms, 32 k-points) on 16 vCPUs, summing to 5.1 h.", "r²SCAN DFPT permittivity and Born charges with their ground state (40 atoms, 18 k-points, further k-points of its own for the field's response): 63 s on 16 vCPUs (AMD EPYC).", "phonopy, phonon spectrum and thermal properties from given force constants (40 atoms): 7 s on 4 vCPUs (AMD EPYC).", "phonopy, phonon density of states from given force constants (40 atoms): 3 s on 4 vCPUs (AMD EPYC).", "phonopy, phonon dispersion from given force constants (40 atoms): 2 s on 4 vCPUs (AMD EPYC).", "Together these used 81 vCPU-hours."]}}